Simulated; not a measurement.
{"formula": "C14H16N2O6Zn", "space_group": "P-1", "property": "electric field gradients and quadrupole couplings", "method": {"name": "r²SCAN+rVV10", "program": "dft", "known_error": "In our tests on 74 crystals, 83 quadrupole couplings of various elements lay typically 10% from the measured ones, and within 25% four times in five, though small ones can be far off."}, "notes": ["The gradients are for atoms at rest. Vzz is the tensor's principal value of largest size. A coupling is the size of eQVzz/h, for the isotope's tabulated quadrupole moment Q (Stone, IAEA, INDC(NDS)-0833, 2021). A site's number counts its element's sites in the structure's order.", "Our tests had no ²H, and no ¹⁴N in a molecule. Where water or a CH₃, NH₃ or NH₄ group turns, a measured coupling is an average, and can be far smaller.", "The remaining notes are on the crystal's structure and ground state.", "In a crystal of molecules, the gap in r²SCAN+rVV10 was typically 35 to 45% narrower than by G₀W₀ in our tests."], "caution": "Some of these results are doubtful; see the notes after them.", "structure": {"cell": {"a": 5.032, "b": 6.417, "c": 12.581, "alpha": 107.16, "beta": 93.74, "gamma": 110.59}, "sites": [["N", "2i", 0.0734, 0.9623, 0.8345], ["H", "2i", 0.0167, 0.7572, 0.3416], ["H", "2i", 0.2199, 0.9901, 0.5421], ["H", "2i", 0.2014, 0.488, 0.548], ["H", "2i", 0.2526, 0.713, 0.8115], ["H", "2i", 0.3731, 0.4426, 0.1018], ["H", "2i", 0.4448, 0.6956, 0.9736], ["H", "2i", 0.5065, 0.2695, 0.4593], ["H", "2i", 0.5135, 0.624, 0.655], ["Zn", "1a", 0, 0, 0], ["C", "2i", -0.0045, 0.1056, 0.7925], ["C", "2i", 0.046, 0.1208, 0.6874], ["C", "2i", 0.1588, 0.7567, 0.1368], ["C", "2i", 0.1738, 0.9795, 0.624], ["C", "2i", 0.1918, 0.8238, 0.7729], ["C", "2i", 0.2444, 0.8231, 0.6653], ["C", "2i", 0.3714, 0.6588, 0.5991], ["O", "2i", 0.1841, 0.777, 0.0401], ["O", "2i", 0.2552, 0.6398, 0.1794], ["O", "2i", 0.3985, 0.2916, 0.0698]], "relaxed_in": "r²SCAN+rVV10", "starting_structure": "a measured one from the Crystallography Open Database"}, "values": {"sites": {"N": {"Vzz_1e21_V_per_m2": -7.58, "asymmetry": 0.26, "Vzz_axis": "at 60° to its shortest bond (to C)", "isotope": "14N", "quadrupole_coupling_size_MHz": 3.75, "highest_NQR_line_MHz": 3.05}, "H1": {"Vzz_1e21_V_per_m2": 2.9, "asymmetry": 0.03, "isotope": "2H", "quadrupole_coupling_size_MHz": 0.2, "highest_NQR_line_MHz": 0.152}, "H2": {"Vzz_1e21_V_per_m2": 2.85, "asymmetry": 0.05, "isotope": "2H", "quadrupole_coupling_size_MHz": 0.197, "highest_NQR_line_MHz": 0.15}, "H3": {"Vzz_1e21_V_per_m2": 2.78, "asymmetry": 0.02, "isotope": "2H", "quadrupole_coupling_size_MHz": 0.192, "highest_NQR_line_MHz": 0.145}, "H4": {"Vzz_1e21_V_per_m2": 2.71, "asymmetry": 0.11, "isotope": "2H", "quadrupole_coupling_size_MHz": 0.187, "highest_NQR_line_MHz": 0.145}, "H5": {"Vzz_1e21_V_per_m2": 3.0, "asymmetry": 0.12, "isotope": "2H", "quadrupole_coupling_size_MHz": 0.207, "highest_NQR_line_MHz": 0.162}, "H6": {"Vzz_1e21_V_per_m2": 3.35, "asymmetry": 0.1, "isotope": "2H", "quadrupole_coupling_size_MHz": 0.232, "highest_NQR_line_MHz": 0.179}, "H7": {"Vzz_1e21_V_per_m2": 2.84, "asymmetry": 0.04, "isotope": "2H", "quadrupole_coupling_size_MHz": 0.196, "highest_NQR_line_MHz": 0.149}, "H8": {"Vzz_1e21_V_per_m2": 2.74, "asymmetry": 0.03, "isotope": "2H", "quadrupole_coupling_size_MHz": 0.189, "highest_NQR_line_MHz": 0.143}, "Zn": {"Vzz_1e21_V_per_m2": -4.41, "asymmetry": 0.46, "isotope": "67Zn", "quadrupole_coupling_size_MHz": 13.0, "highest_NQR_line_MHz": 3.76}, "C1": {"Vzz_1e21_V_per_m2": 2.54, "asymmetry": 0.76}, "C2": {"Vzz_1e21_V_per_m2": 3.11, "asymmetry": 0.04}, "C3": {"Vzz_1e21_V_per_m2": 3.41, "asymmetry": 0.26}, "C4": {"Vzz_1e21_V_per_m2": 3.21, "asymmetry": 0.23}, "C5": {"Vzz_1e21_V_per_m2": 3.2, "asymmetry": 0.82}, "C6": {"Vzz_1e21_V_per_m2": 3.07, "asymmetry": 0.28}, "C7": {"Vzz_1e21_V_per_m2": 0.71, "asymmetry": 0.57}, "O1": {"Vzz_1e21_V_per_m2": 9.98, "asymmetry": 0.97, "isotope": "17O", "quadrupole_coupling_size_MHz": 6.18, "highest_NQR_line_MHz": 1.64}, "O2": {"Vzz_1e21_V_per_m2": -12.8, "asymmetry": 0.41, "isotope": "17O", "quadrupole_coupling_size_MHz": 7.92, "highest_NQR_line_MHz": 2.3}, "O3": {"Vzz_1e21_V_per_m2": -12.5, "asymmetry": 0.8, "isotope": "17O", "quadrupole_coupling_size_MHz": 7.72, "highest_NQR_line_MHz": 2.11}}}, "ground_state": {"method": "r²SCAN+rVV10", "program": "dft", "energy_above_hull_meV_per_atom": 138, "magnetic_order": "none"}, "notes_on_the_results": {"notes": ["By Löwdin's projections, N's p orbital along the axis of Vzz holds 1.59 electrons, and the two across it 1.18 each on average. These counts move charge from anions to cations, so they compare only between sites with like neighbours, and to about 0.03 electron. In our tests such counts followed large changes of a gradient, but not always those of about 10%.", "Where the asymmetry is near 1, Vzz's sign and axis say little."]}, "run_times": {"this_property": ["r²SCAN+rVV10 single point with electric field gradients (39 atoms, 140 k-points): 19 s on 16 vCPUs (AMD EPYC).", "r²SCAN+rVV10 single point (39 atoms, 140 k-points): 30 s on 16 vCPUs (AMD EPYC).", "Together these used 13 vCPU-minutes."]}}